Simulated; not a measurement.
{"formula": "FrCu2F6", "space_group": "I4_1/amd", "property": "altermagnetism and spin splitting", "method": {"name": "r²SCAN", "program": "The DFT code and BoltzTraP2 26.3.1", "known_error": "Its classing of a given order agreed with a second analysis for all 137 antiferromagnets in our tests, and r²SCAN overstated the largest splitting by 40% in the one metal that we set against photoemission (Yang et al., arXiv:2405.12575)."}, "notes": ["These values belong to the calculated collinear order, which may well not be the real one, and another order would have others.", "In the calculated order, spins are opposed in all of the Cu–Cu pairs at 3.61 Å and in none at 3.66 Å. The real crystal's pattern can be another.", "The remaining notes are on the crystal's structure and ground state.", "Nearly all the compounds of Fr from which the hull is built are copies of like elements' compounds, so a missing competing phase is likelier than usual.", "Without a U, r²SCAN can turn an insulating oxide or halide with moments into a metal.", "r²SCAN can give a metal moments that are too large, or that the real one lacks, and can choose the wrong order."], "structure": {"origin_choice": 2, "cell": {"a": 7.317, "c": 10.056}, "sites": [["Fr", "4a", 0, 0.75, 0.125], ["Cu", "8d", 0, 0, 0.5], ["F", "8e", 0, 0.25, 0.1806], ["F", "16g", 0.3116, 0.5616, 0.875]], "relaxed_in": "r²SCAN", "starting_structure": "a guess, made by putting other elements into another crystal's structure, with its cell estimated from like compounds, by learned potentials and a fit to DFT's volumes"}, "values": {"is_altermagnet": true, "largest_spin_moment_within_a_sphere_μB": 0.98, "wave_type": "d", "mean_splitting_in_the_top_1_eV_of_filled_states_eV": 0.203, "mean_splitting_in_the_bottom_1_eV_of_empty_states_eV": 0.065, "largest_splitting_in_those_filled_states_eV": 0.597, "largest_spin_polarisation_of_a_current_percent": 96, "is_clearly_below_other_sorts_of_order": null, "best_other_order_less_best_altermagnet_meV_per_magnetic_atom": 21}, "ground_state": {"method": "r²SCAN", "program": "dft", "energy_above_hull_meV_per_atom": 0, "magnetic_order": "antiferromagnetic"}, "notes_on_the_results": {"notes": ["It is an altermagnet, of d-wave type. No translation or inversion takes one spin's atoms to the other's, but a fourfold screw rotation does. So the two spins' bands are split, with a sign that changes across two surfaces through Γ. Of the orders that were searched, the best that isn't an altermagnet lies 25 meV per Cu higher. That compares the best order of each sort on the structure and k-points of the search's rougher runs, and so leaves out what each gains by relaxing. The two oppose about the same shares of the near pairs of spins, so a list of orders by those shares may show them as one. An order that alternates from cell to cell is no altermagnet. For each of the 3 distinct ways to double the cell, the one that is most like this order was also run, with no atom moved from this order's own relaxed structure. The lowest of those, which alternates across the (101) planes, lies 21 meV per Cu higher. The energy that is given for the best other order counts the lowest of the doubled cells too.", "The splittings leave out spin–orbit coupling, and are between each band and the same band of the other spin at its k-point. A mean splitting is over a mesh of 251 k-points that is skewed to keep off the planes where symmetry allows no splitting. The largest splitting found in the top 1 eV of the filled states is 0.60 eV, between −0.62 and −0.02 eV from the Fermi level, at the zone-boundary point k = (0.5, 0, 0.5). Bands are paired in order of energy, which understates a splitting where they cross. By BoltzTraP2, at 300 K and with one relaxation time for both spins, a current is polarised by up to 96%, one way along [0 1 0] and the other way along [1 0 0]. Here k is in the reciprocal axes of the conventional cell.", "The remaining notes are on the crystal's structure and ground state.", "The starting and relaxed structures are both distorted forms of one more symmetric crystal, but about different axes of it. The given structure, and any values by direction, are those of one domain of that distortion. A mixture of domains, or warmth, could average the distortion out."]}, "run_times": {"this_property": ["r²SCAN single point with band energies (18 atoms, 5×5×5 k-mesh, bands at 125 k-points, spin-polarised): 66 s on 16 vCPUs (Intel Xeon).", "BoltzTraP2, band interpolation and Boltzmann transport for one spin (18 atoms, 4 bands, 130 irreducible k-points): 2 s on 16 vCPUs (Intel Xeon).", "r²SCAN single point, 4 runs (spin-polarised): from 30 s (18 atoms, 4×4×4 k-mesh) to 54 s (36 atoms, 32 k-points) on 16 vCPUs, summing to 2.9 min.", "Together these used 64 vCPU-minutes."]}}